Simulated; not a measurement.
{"formula": "NiSiSe3", "space_group": "C2/m", "property": "phonon spectrum", "method": {"name": "harmonic phonons by finite displacements in r²SCAN+rVV10", "program": "The DFT code for the forces and phonopy 4.13 for the interpolation, with our own scripts for the force constants and sums", "known_error": "In our tests of r²SCAN on insulators without moments, the highest optical frequency at Γ, without any longitudinal shift, was typically 1.3% from the measured one (91 crystals) and the entropy at 298 K 1.2% (62), with nine in ten within about 6 and 4%, but one soft polar mode was 30% too low."}, "notes": ["The force constants are from frozen waves at 6 distinct wavevectors, on a superlattice that is at least 6 Å across.", "The LO–TO splitting is from Born charges and ε∞ found by perturbation theory with r²SCAN.", "The sums over the modes are given whether or not the crystal survives to each temperature, and leave out anharmonicity and thermal expansion.", "An instability between the calculated wavevectors could be missed, as could a weak one to a uniform strain.", "The Debye temperature is that of a Debye spectrum with the same mean frequency, and can lie far from the usual one, which rests on the sound waves.", "The dispersion's lines are in the reciprocal axes of the conventional cell, and run from Γ up to the wave that doubles the primitive cell. A point with * is interpolated, which is least sure for the lowest branches, and can make a real mode imaginary. At ζ = 0 the longitudinal modes have their shift for that direction. On a superlattice under 10 Å across, a low mode with * can be off by half or more, as one was in our test of HfVGe.", "Wavevectors q are in the reciprocal axes of the conventional cell."], "caution": "Some of these results are doubtful; see the notes after them.", "structure": {"cell": {"a": 14.608, "b": 3.471, "c": 9.263, "beta": 104.57}, "sites": [["Ni", "4i", 0.1121, 0, 0.4678], ["Si", "4i", 0.414, 0, 0.2052], ["Se", "4i", 0.1286, 0, 0.9575], ["Se", "4i", 0.3215, 0, 0.3716], ["Se", "4i", 0.425, 0, 0.703]], "relaxed_in": "r²SCAN+rVV10", "starting_structure": "a calculated one from the Alexandria database"}, "values": {"has_imaginary_modes": false, "highest_frequency_cm-1": 476, "optical_frequencies_at_gamma_cm-1": [34, 48, 53, 68, 82, 82, 94, 110, 111, 125, 145, 171, 177, 198, 209, 212, 235, 283, 287, 295, 297, 366, 368, 410, 446, 459, 476], "frequencies_at_zone_boundary_cm-1": {"q = (1, 0, 0)": [15, 24, 33, 45, 48, 51, 62, 77, 87, 98, 108, 109, 125, 150, 171, 177, 199, 207, 210, 230, 283, 287, 294, 297, 367, 368, 410, 457, 464, 468], "q = (0, 0, 1/2)": [20, 27, 29, 34, 34, 54, 70, 77, 91, 95, 105, 108, 122, 143, 171, 177, 199, 210, 211, 235, 284, 287, 295, 297, 367, 367, 410, 443, 472, 476], "q = (1, 0, 1/2)": [24, 28, 37, 42, 45, 52, 67, 82, 89, 93, 104, 106, 125, 150, 171, 177, 200, 209, 209, 231, 283, 287, 294, 298, 366, 369, 410, 452, 464, 469], "q = (1/2, 1/2, 1/2)": [62, 64, 83, 89, 114, 117, 122, 130, 131, 142, 142, 148, 154, 157, 162, 169, 212, 217, 220, 224, 282, 284, 287, 290, 386, 391, 409, 426, 436, 438], "q = (1/2, 1/2, 0)": [64, 71, 75, 90, 113, 114, 122, 131, 132, 139, 143, 149, 152, 157, 161, 170, 213, 218, 218, 223, 282, 284, 287, 290, 386, 392, 409, 428, 434, 441]}, "dispersion_cm-1": {"(ζ, 0, 0)": {"ζ = 0": [0, 0, 0, 34, 48, 53, 68, 82, 82, 94, 110, 111, 125, 145, 171, 177, 198, 209, 212, 235, 283, 287, 295, 297, 366, 368, 410, 450, 464, 476], "ζ = 1/2*": [10, 16, 28, 36, 48, 52, 64, 79, 85, 97, 109, 111, 125, 148, 171, 177, 198, 208, 211, 232, 283, 287, 294, 297, 366, 368, 410, 453, 463, 473], "ζ = 1": [15, 24, 33, 45, 48, 51, 62, 77, 87, 98, 108, 109, 125, 150, 171, 177, 199, 207, 210, 230, 283, 287, 294, 297, 367, 368, 410, 457, 464, 468]}, "(0, ζ, 0)": {"ζ = 0": [0, 0, 0, 34, 48, 53, 68, 82, 82, 94, 110, 111, 125, 145, 172, 177, 198, 209, 212, 235, 283, 287, 295, 299, 368, 386, 410, 446, 459, 476], "ζ = 1/2*": [64, 71, 75, 90, 113, 114, 122, 131, 132, 139, 144, 149, 152, 157, 161, 170, 213, 218, 219, 223, 282, 284, 287, 290, 386, 392, 408, 428, 433, 441], "ζ = 1": [15, 24, 33, 45, 48, 51, 62, 77, 87, 98, 108, 109, 125, 150, 171, 177, 199, 207, 210, 230, 283, 287, 294, 297, 367, 368, 410, 457, 464, 468]}, "(0, 0, ζ)": {"ζ = 0": [0, 0, 0, 34, 48, 53, 68, 82, 82, 94, 110, 111, 125, 145, 171, 177, 198, 209, 212, 235, 283, 287, 295, 297, 366, 368, 410, 447, 472, 476], "ζ = 1/4*": [11, 18, 19, 36, 41, 53, 68, 79, 88, 95, 106, 111, 124, 144, 171, 177, 198, 210, 212, 235, 283, 287, 295, 297, 366, 368, 410, 445, 472, 476], "ζ = 1/2": [20, 27, 29, 34, 34, 54, 70, 77, 91, 95, 105, 108, 122, 143, 171, 177, 199, 210, 211, 235, 284, 287, 295, 297, 367, 367, 410, 443, 472, 476]}}, "density_of_states": {"bin_width_cm-1": 25, "percent_of_modes": [1, 4, 8, 10, 12, 8, 7, 7, 10, 1, 0, 13, 0, 0, 1, 3, 7, 6, 2, 0]}, "mean_frequency_cm-1": 208, "mean_frequency_by_element_cm-1": {"Ni": 202, "Si": 363, "Se": 159}, "debye_temperature_of_the_mean_frequency_K": 400, "widest_gap_cm-1": 67, "branch_groups": [{"branches": 16, "range_cm-1": [0, 182], "kinetic_energy_percent": {"Se": 77, "Ni": 17}}, {"branches": 4, "range_cm-1": [195, 235], "kinetic_energy_percent": {"Se": 90}}, {"branches": 4, "range_cm-1": [281, 299], "kinetic_energy_percent": {"Ni": 73, "Se": 27}}, {"branches": 6, "range_cm-1": [366, 476], "kinetic_energy_percent": {"Si": 82, "Se": 18}}], "zero_point_energy_meV_per_atom": 38.7, "vibrational_free_energy_meV_per_atom": {"50 K": 38, "100 K": 34, "200 K": 16, "298 K": -12, "600 K": -139, "1000 K": -366}, "vibrational_entropy_J_per_K_mol_atoms": {"50 K": 4.1, "100 K": 11.2, "200 K": 23.0, "298 K": 31.6, "600 K": 48.0, "1000 K": 60.5}, "isochoric_heat_capacity_J_per_K_mol_atoms": {"50 K": 6.9, "100 K": 13.7, "200 K": 20.1, "298 K": 22.4, "600 K": 24.3, "1000 K": 24.7}, "isochoric_specific_heat_at_298_K_J_per_g_K": 0.347, "mean_on_site_force_constant_N_per_m": {"Ni": 171, "Si": 243, "Se": 158}, "rms_displacement_along_one_axis_at_298_K_Å": {"Ni": 0.116, "Si": 0.117, "Se": 0.122}, "rms_displacement_along_one_axis_at_0_K_Å": {"Ni": 0.045, "Si": 0.05, "Se": 0.045}, "rms_displacement_by_axis_at_298_K_Å": {"Ni": {"a": 0.139, "b": 0.087, "c": 0.122}, "Si": {"a": 0.141, "b": 0.088, "c": 0.123}, "Se": {"a": 0.151, "b": 0.091, "c": 0.125}}}, "ground_state": {"method": "r²SCAN+rVV10", "program": "dft", "energy_above_hull_meV_per_atom": 56, "magnetic_order": "none"}, "notes_on_the_results": {"notes": ["The optical frequencies at Γ are without the shift of the longitudinal modes, which takes none above the highest.", "The zone's boundary is listed only where a wave doubles the cell. The softest mode there has 73% of its kinetic energy on Se and 19% on Ni, and moves the atoms mostly along c.", "The displacements are rough, since they rest on long waves that slide layers, chains or molecules past one another.", "The remaining notes are on the crystal's structure and ground state.", "The crystal's relaxation moved far from the starting structure.", "At its size, the gap in r²SCAN+rVV10 is typically 20 to 40% too narrow, by our tests, and can be under half the real one."]}, "run_times": {"this_property": ["r²SCAN+rVV10 single point, 83 runs: from 11 s (10 atoms, 256 k-points) to 2.2 min (20 atoms, 128 k-points) on 16 vCPUs, summing to 84 min.", "r²SCAN DFPT permittivity and Born charges with their ground state (10 atoms, 120 k-points, further k-points of its own for the field's response): 1.9 min on 16 vCPUs (Intel Xeon).", "phonopy, phonon spectrum and thermal properties from given force constants (10 atoms): 3 s on 4 vCPUs (Intel Xeon).", "phonopy, phonon density of states from given force constants (10 atoms): 2 s on 4 vCPUs (Intel Xeon).", "phonopy, phonon dispersion from given force constants (10 atoms): 1 s on 4 vCPUs (Intel Xeon).", "Together these used 23 vCPU-hours."]}}